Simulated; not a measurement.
{"film": "amorphous In–Ga–Zn oxide (In:Ga:Zn = 1:3:6)", "defect": "an oxygen vacancy", "method": "Plane-wave PAW DFT in VASP 6.6.1, with the potentials In_d, Ga_d_GW, Zn, O and H, at 450 eV, in a periodic amorphous cell of about 72 metal atoms, made self-consistent at the one k-point (¼, ¼, ¼). Each run begins with a rough one in PBEsol, which in a charged cell gives a BRMIX warning, as it starts from neutral atoms. Every run is a single point at a structure that r²SCAN relaxed in our DFT code, in a cell that a learned potential had quenched. A defect's structure is a minimum from a search about one site. It needn't be the lowest there, nor its charge the stable one. The cell has one defect for about 100 O, and a uniform background cancels any charge. Its O are matched to the perfect film's by the least movement, which also names any vacant site, and a distance from the defect is from the nearest of that site and its H. The O K edge is the absorption of X-rays by one O's 1s electron, in the dipole approximation, as the mean of three polarisations. The cell is made self-consistent, without spin, with a whole 1s electron or half of one taken from that O and from the cell, in the meta-GGA r²SCAN or LAK. With that density held, the empty levels are found at four special k-points. A line's energy is its level, plus the cost in total energy of the whole hole in the same functional, plus one constant for each method, which puts crystalline ZnO's highest peak at 537.6 eV, the median of seven published spectra, which span 1.1 eV. Lines are Gaussians, 1 eV wide at half height, and there are no vibrations or excitations of a second electron. Everything is for 528 to 548 eV. The edge is where the cross-section first reaches 0.25 Mb, the mean energy is weighted by it, and a peak is a maximum that stands out by 3% of the highest. An initial-state shift is the depth of r²SCAN's 1s level with no hole, less the mean in the perfect cell. For that, the levels of the half of the atoms that lie furthest from the defect are aligned with the perfect cell's. The O is the hydroxyl's, or at a vacancy the one within 4 Å whose level the vacancy changes most, up or down. It's compared with the O at the same site of the perfect film. A film's spectrum would be the mean over all its O. The initial-state shifts aren't corrected for the charged defect's periodic images or background. In, Ga and Zn count as bonded to O within 2.65, 2.35 and 2.5 Å, and to H within 2.45, 2.2 and 2.25, and H to O within 1.3.", "film's_making": "The film is modelled by 8 cubic, periodic and stoichiometric cells of 154 atoms, with no surface and no hydrogen of their own. A learned potential cooled each from a melt, at 10 K/ps from 1,900 to 700 K, at no pressure. r²SCAN relaxed the cells to zero pressure, though a cube keeps a shear stress of about 1 GPa, and aged them: it put a vacancy (neutral, and +2) or a proton at each O, or a hydride beside each metal atom, relaxed, undid that and relaxed again, and kept any form that was over 0.04 eV lower with no O–O or metal–metal bond. A wider search can still find lower ones. A sputtered or ALD film isn't made so, and its structure may differ.", "known_errors": "At three sites in r²SCAN with a whole hole, a 3×3×3 mesh in place of the four k-points changed the cross-section by 1% on average, and moved the edge and peaks by at most 0.1 eV, though a faint peak can come or go. No larger cell was tried, and no second code has repeated a spectrum.", "lab_check": "Six measured peaks of crystalline β-Ga₂O₃, In₂O₃ and Mg(OH)₂ were compared with our nearest ones. On the scale that we had fixed beforehand, from the highest peaks of ZnO and MgO, r²SCAN's with a whole hole were 1.0 eV off on average, or 30% of the peaks' spacing, which misses our bar of 15%. That matched different peaks of MgO, so after seeing the spectra we set the scale here on ZnO alone. On it the miss is 0.5 eV (15%) with a whole hole in either functional, which is no fresh test. Half a hole does as well on the oxides, but gives no separate first peak in the hydroxide. The heights weren't checked, and we found no measured spectrum of a film like these or of a defect.", "series": "O K edges: oxygen vacancies in amorphous In–Ga–Zn oxide (In:Ga:Zn = 1:3:6)", "cell": {"name": "cell 8, site 110", "atoms_with_no_defect": "In7 Ga21 Zn42 O84", "side_Å": 12.48, "film's_density_g/cm³": 5.44}, "charge": "+2", "metals_about_the_vacant_site_in_the_perfect_film": "InZn3", "atoms_within_4_Å_of_the_defect_or_described_below,_by_their_numbers_in_this_cell,_xyz_in_Å": "the vacant site: 0.00 0.00 0.00; O 97: 1.46 0.13 -1.52; Zn 64: -0.20 1.23 -1.79; Zn 47: -0.50 -1.90 1.02; Zn 42: 2.12 -0.80 0.14; In 6: -1.14 1.44 1.49; O 108: -2.03 -0.42 1.23; O 144: 0.64 -2.36 -0.64; O 103: -1.72 1.75 -0.63; O 150: 1.21 -1.33 1.88; O 127: 0.84 2.32 1.43; Zn 38: -2.99 0.22 -0.49; In 3: 0.49 -1.67 -2.54; Zn 60: 1.78 0.83 2.43; O 130: -0.72 0.02 -3.24; O 80: 3.21 0.54 1.08; O 142: -2.71 -1.44 -1.60; O 124: -0.04 0.90 3.35; Zn 54: 1.32 3.29 -0.14; O 109: 0.22 3.16 -1.85; Zn 37: 2.85 1.34 -2.10; O 146: -2.06 -3.09 0.92", "about_this_form": ["The film doesn't go back once this defect is undone, so its changes include a lasting rearrangement."], "O": "atom 108", "is": "the most changed O within 4 Å", "neighbours_(and_how_many_O_each_metal_has)": "Zn at 2.04 Å (5 O), Zn at 2.07 Å (4 O), In at 2.08 Å (5 O), Zn at 2.15 Å (4 O)", "from_the_defect_Å": 2.41, "in_the_perfect_film": "Zn at 1.90 Å (4 O), Zn at 1.97 Å (4 O), In at 2.11 Å (6 O)", "moved_from_there_Å": 0.71, "initial-state_shift_in_r²SCAN_eV": 0.33, "of_which_the_change_from_the_perfect_film_eV": 1.19, "absorption_in_the_perfect_film": {"cross-section_in_Mb_at_every_0.5_eV_from_528_eV": {"r²SCAN, whole hole": "0.00 0.00 0.00 0.00 0.01 0.04 0.12 0.24 0.38 0.59 0.88 1.02 0.95 0.86 0.85 0.82 0.72 0.70 0.68 0.60 0.56 0.57 0.55 0.49 0.49 0.49 0.45 0.42 0.41 0.39 0.39 0.39 0.39 0.37 0.35 0.33 0.31 0.30 0.30 0.32 0.35", "r²SCAN, half a hole": "0.00 0.00 0.00 0.01 0.05 0.10 0.17 0.25 0.34 0.53 0.84 1.04 1.00 0.91 0.90 0.88 0.92 0.94 0.86 0.78 0.72 0.71 0.70 0.67 0.65 0.61 0.56 0.53 0.49 0.48 0.49 0.49 0.48 0.44 0.39 0.35 0.33 0.33 0.34 0.37 0.38", "LAK, whole hole": "0.00 0.00 0.00 0.00 0.01 0.05 0.14 0.26 0.41 0.64 0.91 0.99 0.92 0.87 0.86 0.80 0.70 0.69 0.65 0.55 0.52 0.54 0.52 0.47 0.47 0.48 0.44 0.41 0.40 0.38 0.38 0.39 0.40 0.38 0.34 0.32 0.30 0.29 0.29 0.31 0.35"}, "peaks_in_eV_(and_Mb)": {"r²SCAN, whole hole": "533.5 (1.02)", "r²SCAN, half a hole": "533.6 (1.05), 536.4 (0.95)", "LAK, whole hole": "533.4 (0.99)"}, "edge_eV": {"r²SCAN, whole hole": 531.53, "r²SCAN, half a hole": 531.49, "LAK, whole hole": 531.46}, "mean_energy_eV": {"r²SCAN, whole hole": 538.23, "r²SCAN, half a hole": 538.4, "LAK, whole hole": 538.16}}, "absorption_with_the_defect": {"cross-section_in_Mb_at_every_0.5_eV_from_528_eV": {"r²SCAN, whole hole": "0.00 0.00 0.00 0.00 0.01 0.05 0.14 0.27 0.48 0.72 0.98 1.13 1.05 0.86 0.72 0.68 0.73 0.70 0.61 0.53 0.47 0.44 0.45 0.52 0.59 0.61 0.54 0.45 0.40 0.40 0.43 0.45 0.43 0.41 0.41 0.41 0.44 0.45 0.41 0.39 0.38", "r²SCAN, half a hole": "0.00 0.00 0.00 0.00 0.02 0.07 0.18 0.34 0.50 0.70 0.99 1.22 1.19 0.96 0.81 0.84 0.92 0.88 0.79 0.66 0.55 0.53 0.58 0.67 0.75 0.72 0.62 0.52 0.49 0.50 0.53 0.52 0.51 0.52 0.50 0.50 0.50 0.47 0.45 0.44 0.42", "LAK, whole hole": "0.00 0.00 0.00 0.00 0.01 0.07 0.16 0.30 0.54 0.81 1.05 1.10 0.94 0.78 0.68 0.66 0.70 0.69 0.60 0.49 0.43 0.41 0.44 0.50 0.56 0.57 0.51 0.43 0.39 0.40 0.42 0.44 0.42 0.41 0.41 0.41 0.43 0.44 0.40 0.38 0.38"}, "peaks_in_eV_(and_Mb)": {"r²SCAN, whole hole": "533.5 (1.14), 536.1 (0.73), 540.3 (0.61), 546.3 (0.45)", "r²SCAN, half a hole": "533.7 (1.24), 536.1 (0.92), 540.1 (0.75), 543.1 (0.53)", "LAK, whole hole": "533.3 (1.11), 536.1 (0.71), 540.3 (0.58), 546.3 (0.44)"}, "edge_eV": {"r²SCAN, whole hole": 531.43, "r²SCAN, half a hole": 531.24, "LAK, whole hole": 531.36}, "mean_energy_eV": {"r²SCAN, whole hole": 538.47, "r²SCAN, half a hole": 538.56, "LAK, whole hole": 538.4}}, "change_from_the_perfect_film_eV": {"edge": {"r²SCAN, whole hole": -0.1, "r²SCAN, half a hole": -0.26, "LAK, whole hole": -0.11}, "mean energy": {"r²SCAN, whole hole": 0.24, "r²SCAN, half a hole": 0.15, "LAK, whole hole": 0.24}}, "run_times": ["r²SCAN ground state, with core levels and field gradients, in VASP, 2 runs (153 to 154 atoms): 424 to 494 s each on 16 vCPUs (AMD EPYC, Intel Xeon).", "r²SCAN single point with a core hole, and its absorption at that density, in VASP, 2 runs (153 to 154 atoms): 1,690 to 2,432 s each on 16 vCPUs (AMD EPYC).", "r²SCAN single point with half a core hole, and its absorption at that density, in VASP, 2 runs (153 to 154 atoms): 1,646 to 2,055 s each on 16 vCPUs (Intel Xeon).", "LAK single point with a core hole, and its absorption at that density, in VASP, 2 runs (153 to 154 atoms): 1,553 to 2,238 s each on 16 vCPUs (AMD EPYC, Intel Xeon).", "LAK ground state, with core levels and field gradients, in VASP, 2 runs (153 to 154 atoms): 692 to 799 s each on 16 vCPUs (AMD EPYC)."]}